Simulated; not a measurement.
{"formula": "C13H12Cl2N4OS", "space_group": "P-1", "property": "orbital make-up of the electronic states", "method": {"name": "r²SCAN+rVV10, with Löwdin's projections of the states", "program": "our DFT code", "known_error": "In our tests on 61 crystals, our DFT code and VASP agreed within 0.05 eV on a centre and 1 point on a share nine times in ten, but another choice of orbitals often changes a share by 10 to 60% of itself, and typically moves a centre by 0.1 eV, or by 0.3 for an early metal's d and 0.7 for a metal's p."}, "notes": ["Our DFT code projects the states on free atoms' orbitals, made orthogonal by Löwdin's method, and our own script averages over energy, so counts and shares are approximate.", "A shell's centre is the mean energy of the middle 80% of its filled states, over all its element's atoms, and its marks are the means around their 10% and 90% points. Its count includes its share of the bonds, so a formally empty shell has one too.", "Energies are from the valence-band top, and states are counted down to −12 eV. A shell may have gaps between its marks, so its centre is a mean and needn't be a level. Weight in a distant band can pull a mark far out, and the centre too.", "The shares of the highest filled and the lowest empty state are means over any states that are degenerate with them. Those within 0.3 eV can differ, since a flatter band nearby can outweigh that state.", "The rest of the states lies in shells that aren't named, such as most elements' outer s, or in no orbital, as between the atoms.", "The remaining notes are on the crystal's structure and ground state.", "In a crystal of molecules, the gap in r²SCAN+rVV10 was typically 35 to 45% narrower than by G₀W₀ in our tests."], "caution": "Some of these results are doubtful; see the notes after them.", "values": {"filled_shells": {"C 2p": {"electrons_per_atom": 2.7, "centre_eV": -5.09, "lower_mark_eV": -9.2, "upper_mark_eV": -1.4}, "H 1s": {"electrons_per_atom": 0.7, "centre_eV": -5.29, "lower_mark_eV": -9.6, "upper_mark_eV": -2.2}, "O 2p": {"electrons_per_atom": 4.7, "centre_eV": -3.14, "lower_mark_eV": -7.6, "upper_mark_eV": -0.4}, "N 2p": {"electrons_per_atom": 3.3, "centre_eV": -4.42, "lower_mark_eV": -10.2, "upper_mark_eV": -0.8}, "S 3p": {"electrons_per_atom": 3.9, "centre_eV": -3.02, "lower_mark_eV": -6.8, "upper_mark_eV": -0.1}, "Cl 3p": {"electrons_per_atom": 5.0, "centre_eV": -3.32, "lower_mark_eV": -6.6, "upper_mark_eV": -1.4}}, "shares_within_0.3_eV_of_the_valence_band_top_percent": {"S 3p": 40, "N 2p": 25, "C 2p": 24, "O 2p": 6, "H 1s": 3, "Cl 3p": 1, "the rest": 2}, "shares_within_0.3_eV_of_the_conduction_band_bottom_percent": {"C 2p": 60, "N 2p": 23, "S 3p": 7, "Cl 3p": 2, "H 1s": 2, "the rest": 6}, "shares_of_the_highest_filled_state_percent": {"S 3p": 41, "C 2p": 23, "N 2p": 22, "O 2p": 8, "H 1s": 3, "Cl 3p": 1, "the rest": 2}, "shares_of_the_lowest_empty_state_percent": {"C 2p": 60, "N 2p": 22, "S 3p": 7, "H 1s": 2, "Cl 3p": 1, "the rest": 7}}, "structure": {"cell": {"a": 8.157, "b": 8.35, "c": 10.716, "alpha": 93.06, "beta": 105.27, "gamma": 101.51}, "sites": [["C", "2i", 0.0068, 0.3289, 0.1775], ["C", "2i", 0.033, 0.8428, 0.8295], ["C", "2i", 0.0539, 0.9559, 0.342], ["C", "2i", 0.1009, 0.5876, 0.9031], ["C", "2i", 0.0964, 0.0769, 0.2506], ["C", "2i", 0.1872, 0.9292, 0.9195], ["C", "2i", 0.2494, 0.6777, 0.995], ["C", "2i", 0.2429, 0.4337, 0.6041], ["C", "2i", 0.2952, 0.8482, 1.0038], ["C", "2i", 0.3696, 0.7266, 0.7012], ["C", "2i", 0.3554, 0.8962, 0.3435], ["C", "2i", 0.3806, 0.5873, 0.6067], ["C", "2i", 0.4494, 0.8924, 0.6769], ["H", "2i", 0.0692, 0.4546, 0.8964], ["H", "2i", 0.0854, 0.0891, 0.6738], ["H", "2i", 0.1121, 0.0163, 0.4416], ["H", "2i", 0.1246, 0.3955, 0.249], ["H", "2i", 0.1144, 0.4641, 0.5798], ["H", "2i", 0.2332, 0.7268, 0.6924], ["H", "2i", 0.2651, 0.3904, 0.7014], ["H", "2i", 0.341, 0.2636, 0.5413], ["H", "2i", 0.3577, 0.6239, 0.5083], ["H", "2i", 0.4119, 0.9167, 0.0753], ["H", "2i", 0.4305, 0.7069, 0.8015], ["H", "2i", 0.511, 0.5614, 0.6334], ["O", "2i", 0.2365, 0.3074, 0.5086], ["N", "2i", 0.2515, 0.1292, 0.2411], ["N", "2i", 0.3685, 0.0076, 0.6341], ["N", "2i", 0.3757, 0.0537, 0.3089], ["N", "2i", 0.4921, 0.1421, 0.6213], ["S", "2i", 0.1494, 0.7787, 0.3261], ["Cl", "2i", 0.243, 0.1422, 0.9346], ["Cl", "2i", 0.3783, 0.5746, 0.1019]], "relaxed_in": "r²SCAN+rVV10", "starting_structure": "a measured one from the Crystallography Open Database"}, "ground_state": {"method": "r²SCAN+rVV10", "program": "our DFT code", "energy_above_hull_meV_per_atom": 348, "magnetic_order": "none"}, "notes_on_the_results": {"notes": ["What a shell has below the lowest energy that is counted, as in the 2s bands of N, O and F, is left out, so its count can be short. That limit may run through a band here, so the marks and centres of N 2p may depend on it.", "The remaining notes are on the crystal's structure and ground state.", "Its volume ends 7% smaller than in the measured structure from which it began. The calculation leaves out thermal and zero-point expansion."]}, "run_times": {"this_property": ["Our DFT code, r²SCAN+rVV10 single point with density of states (66 atoms, 36 k-points, 336-point k-mesh for the density of states): 4.8 min on 16 vCPUs (Intel Xeon)."]}}